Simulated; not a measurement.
{"formula": "B4C", "space_group": "R-3m", "property": "relaxed structure and ground state", "method": {"name": "vdW-DF3-opt2", "program": "VASP 6.6.1", "in_general": "The crystal is relaxed with density functional theory in VASP, a plane-wave PAW code, using vdW-DF3-opt2, a nonlocal van der Waals functional, with spin. DFT starts from a learned potential's guess (PET-MAD or PET-OMat) where that lies near the starting structure, and from the starting structure too where the guess goes far. A few collinear magnetic orders are tried wherever a moment survives, and the relaxation keeps the starting symmetry unless such an order lowers it. All this is at 0 K, for perfectly ordered crystals, without zero-point energy, spin–orbit coupling or a Hubbard U. VASP gives the energies, forces and stresses, and our own optimiser moves the atoms and the cell, with the stress corrected for the finite cutoff.", "caveats": ["This is the ideal B₁₂(CCC) structure that was first published. Real boron carbide has mostly B₁₁C icosahedra and C–B–C chains, and a model of that is calculated apart."]}, "values": {"volume_Å3_per_atom": 7.36, "density_g_per_cm3": 2.49, "formation_energy_eV_per_atom": -0.043, "band_gap_eV": 1.53, "least_direct_gap_eV": 1.56, "magnetic_order": "none"}, "structure": {"cell": {"a": 5.629, "c": 12.077}, "sites": [["B", "18h", 0.108, 0.892, 0.386], ["B", "18h", 0.1658, 0.8342, 0.1406], ["C", "3a", 0, 0, 0], ["C", "6c", 0, 0, 0.1103]], "relaxed_in": "vdW-DF3-opt2", "starting_structure": "a calculated one from the Materials Project", "before_relaxation": {"space_group": "R-3m", "cell": {"a": 5.634, "c": 12.077}, "sites": [["B", "18h", 0.108, 0.892, 0.3861], ["B", "18h", 0.1659, 0.8341, 0.1405], ["C", "3a", 0, 0, 0], ["C", "6c", 0, 0, 0.1099]]}}, "notes_on_the_results": {"notes": ["Relaxed B₄C: space group R-3m, 15 atoms in the primitive cell, 7.36 Å³ per atom, 2.49 g/cm³", "Neighbours: B1 has 6 B at 1.71 to 1.82 Å. B2 has 1 C at 1.66 Å and 5 B (2 at 1.75, 2 at 1.78 and 1 at 1.79 Å). C1 has 2 C at 1.33 Å (180° apart). C2 has 1 C at 1.33 Å and 3 B at 1.66 Å.", "Formation energy: −0.043 eV per atom, from α-rhombohedral B (space group R-3m) and graphite (space group P6_3/mmc).", "Magnetism: no moments survive from a start with parallel spins.", "Band gap (vdW-DF3-opt2): 1.53 eV, indirect, from a point near k = (0.33, 0, 0.29) to a point near k = (0.54, 0, 0.24). At their nearest, the two edges' k-points lie 0.26 Å⁻¹ apart. The least direct gap is 1.56 eV, at the zone-boundary point k = (0.5, 0, 0.5). Here k is in the reciprocal axes of the conventional cell."]}, "run_times": {"this_calculation": ["The learned potential PET-MAD, first guess at the structure, which DFT may not use (15 atoms): 11 s on 4 vCPUs (AMD EPYC).", "VASP, vdW-DF3-opt2 single point, 2 runs (15 atoms): 20 s (50 k-points, spin-polarised, light settings) and 36 s (243 k-points) on 32 vCPUs (AMD EPYC).", "The learned potential PET-OMat, finite-difference Hessian to precondition DFT's relaxation (15 atoms): 10 s on 4 vCPUs (AMD EPYC).", "VASP, vdW-DF3-opt2 relaxation (15 atoms, 50 k-points, 3 steps): 39 s on 32 vCPUs (AMD EPYC).", "VASP, vdW-DF3-opt2 single point with band energies (15 atoms, 80 k-points, bands at 114 k-points): 41 s on 32 vCPUs (AMD EPYC).", "Together these used 74 vCPU-minutes."]}}